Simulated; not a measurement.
{"formula": "CuZn2AlSe4", "space_group": "I-42m", "property": "pair of antisites", "of": {"defect": "Cu and Zn on each other's sites", "charge": 0}, "method": {"name": "r²SCAN supercell, relaxed in a fixed cell", "program": "dft", "known_error": "It wasn't checked against measurement; in our tests larger cells changed it by up to 0.52 eV, and may change it by more where the two atoms aren't neighbours or leave their sites."}, "notes": ["Two nearby atoms of unlike elements, from among Al, Cu and Zn, were exchanged in a supercell of 64 atoms that repeats every 11.3 Å, and all atoms were relaxed in the fixed cell.", "Only the neutral defect was calculated, though in a crystal with a gap a charged one may cost less.", "The remaining notes are on the crystal's structure and ground state.", "r²SCAN puts Cu's and Ag's filled d levels too high, so such a compound's gap is typically 0.6 to 1.1 eV too narrow, and can close."], "values": {"energy_to_exchange_two_nearby_atoms_eV": 0.28}, "structure": {"cell": {"a": 5.633, "c": 11.182}, "sites": [["Cu", "2a", 0, 0, 0], ["Zn", "4d", 0, 0.5, 0.25], ["Al", "2b", 0, 0, 0.5], ["Se", "8i", 0.2485, 0.2485, 0.3781]], "relaxed_in": "r²SCAN", "starting_structure": "a calculated one, made by putting other elements into a structure from the Materials Project or the Crystallography Open Database and relaxing it with the learned potential PET-OMat"}, "ground_state": {"method": "r²SCAN", "program": "dft", "energy_above_hull_meV_per_atom": 0, "magnetic_order": "none"}, "notes_on_the_results": {"notes": ["The cheapest pair is Cu–Zn (3.97 Å), whose exchange takes 0.28 eV.", "The mean distance to the atoms that were nearest to each site goes from 2.42 to 2.46 Å with Zn on Cu's site (4 Se) and from 2.45 to 2.41 Å with Cu on Zn's site (4 Se).", "The crystal's gap in r²SCAN is 1.47 eV, and the swap leaves no level deep in it, and no free electrons or holes. Its filled levels lie up to about 0.1 eV above the valence band.", "A learned potential (PET-OMat) gave DFT its first guesses, and found no other low minimum by pushing the atoms around this pair, leaving aside any in which it goes back. Also relaxed: Al–Zn (3.97 Å), 0.06 eV higher; Al–Cu (3.98 Å), 0.91 eV higher."]}, "run_times": {"this_property": ["The learned potential PET-OMat, relaxations of a supercell with an antisite pair (64 atoms, 3 defect positions): 61 s on 16 vCPUs (AMD EPYC).", "r²SCAN relaxation in a fixed cell, 2 runs (64 atoms, 9 k-points, 4 steps): 49 s each on 16 vCPUs.", "r²SCAN relaxation in a fixed cell (64 atoms, 9 k-points, 4 steps): 6 s on one H100 GPU.", "r²SCAN relaxation in a fixed cell (64 atoms, 9 k-points, 5 steps): 97 s on 4 vCPUs (AMD EPYC).", "r²SCAN single point, 9 runs: from 4 s (8 atoms, 72 k-points) to 5.9 min (64 atoms, 9 k-points, spin-polarised) on 4 vCPUs, summing to 29 min.", "r²SCAN single point (64 atoms, 9 k-points, spin-polarised): 6 s on one H100 GPU.", "Together these used 2.8 vCPU-hours and 11 s of an H100.", "Its runs, timed or not, include those on the perfect crystal."]}}